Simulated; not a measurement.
{"formula": "AuBiSb", "space_group": "C2", "property": "Mössbauer parameters", "of": {"nucleus": "121Sb"}, "method": {"name": "r²SCAN+rVV10", "program": "dft", "known_error": "In our tests its isomer shifts missed 16 measured ones by 0.5 mm/s on average, and its quadrupole couplings missed 83 measured ones of various elements, three of them Sb's, by 10% in the median."}, "notes": ["The parameters are for atoms at rest. Velocities are for the γ ray of 37.13 keV. The coupling is eQVzz, for the ground level's tabulated quadrupole moment Q of −543 mb (Stone, IAEA, INDC(NDS)-0833, 2021).", "The isomer shift is against InSb, from the density at the nucleus by a straight line that is fitted to the measured shifts of 16 sites. In our tests that line put InSb itself at +0.47 mm/s, and not at zero. How well it ranks similar crystals hasn't been tested.", "Spin–orbit coupling is left out, which can move the gradients at and beside Au, Bi and Sb. In our tests it moved some heavy elements' by next to nothing, and Bi's in Bi₂Se₃ by over half."], "caution": "The crystal's structure or ground state is in some doubt; see the notes after the results.", "values": {"sites": {"Sb": {"isomer_shift_mm_per_s": -1.69, "quadrupole_coupling_mm_per_s": 1.97, "Vzz_1e21_V_per_m2": -4.48, "asymmetry": 0.79, "Vzz_axis": "at 20° to its shortest bond (to Au)"}}}, "structure": {"cell": {"a": 7.237, "b": 7.19, "c": 7.311, "beta": 116.84}, "sites": [["Au", "4c", 0.2431, 0, 0.2316], ["Bi", "4c", 0.2352, 0.8562, 0.5921], ["Sb", "4c", 0.2215, 0.6468, 0.094]], "relaxed_in": "r²SCAN+rVV10", "starting_structure": "a calculated one, made by putting other elements into a structure from the Materials Project or the Crystallography Open Database and relaxing it with the learned potential PET-OMat"}, "ground_state": {"method": "r²SCAN+rVV10", "program": "dft", "energy_above_hull_meV_per_atom": 53, "magnetic_order": "none"}, "notes_on_the_results": {"notes": ["By Löwdin's projections, Sb's valence shell holds 1.78 s and 3.35 p electrons, of which the p orbital along the axis of Vzz holds 1.20 electrons, and the two across it 1.07 each on average. These counts move charge from anions to cations, so they compare only between sites with like neighbours, and to about 0.03 electron. In our tests an imbalance of under 0.2 electron followed the gradient poorly. In a few test crystals an s electron was worth about −19 mm/s of shift, and a p electron +1.", "The remaining notes are on the crystal's structure and ground state.", "The crystal lies 53 meV per atom above another structure of this formula, one from Alexandria in space group P2_13."]}, "run_times": {"this_property": ["r²SCAN+rVV10 single point with electric field gradients, 2 runs (6 atoms): 21 s (1,215 k-points) and 32 s (2,640 k-points) on 16 vCPUs (AMD EPYC).", "r²SCAN+rVV10 single point (6 atoms, 512 k-points): 19 s on 16 vCPUs (Intel Xeon).", "Together these used 19 vCPU-minutes."]}}